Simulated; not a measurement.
{"formula": "MgV4O8", "space_group": "C2", "property": "altermagnetism and spin splitting", "method": {"name": "r²SCAN+U (U = 1 eV on V)", "program": "dft", "known_error": "Its classing of a given order agreed with a second analysis for all 137 antiferromagnets in our tests, so it is as sure as the calculated order and structure."}, "notes": ["The remaining notes are on the crystal's structure and ground state.", "The crystal's structure is within 0.1 Å of space group Imm2.", "In our tests on oxides, the gap in r²SCAN with a U missed measured ones by 0.5 eV on average, and was about as often too wide as too narrow.", "r²SCAN+U can choose the wrong magnetic order, or give one to a crystal that really has none.", "With a U, an order of the d orbitals can distort a crystal far more than it really does."], "caution": "The crystal's structure or ground state is in some doubt; see the notes after the results.", "values": {"is_altermagnet": false, "largest_spin_moment_within_a_sphere_μB": 1.39, "best_other_order_less_best_altermagnet_meV_per_magnetic_atom": -19}, "structure": {"cell": {"a": 8.502, "b": 7.995, "c": 5.974, "beta": 134.23}, "sites": [["Mg", "2a", 0, 0, 0], ["V", "4c", 0.0001, 0.6096, 0.7513], ["V", "4c", 0.2424, 0.8826, 0.7447], ["O", "4c", 0.0023, 0.8635, 0.7278], ["O", "4c", 0.0034, 0.3893, 0.2258], ["O", "4c", 0.2076, 0.6189, 0.2069], ["O", "4c", 0.222, 0.631, 0.7202]], "relaxed_in": "r²SCAN+U (U = 1 eV on V)", "starting_structure": "a calculated one from the Materials Project"}, "ground_state": {"method": "r²SCAN+U", "program": "dft", "energy_above_hull_meV_per_atom": 83, "magnetic_order": "antiferromagnetic"}, "notes_on_the_results": {"notes": ["In the calculated order, spins are parallel out to 2.82 Å, and opposed in all of the V2–V2 pairs at 2.95 Å and in none of the V1–V1 pairs at 2.97 Å. An element's sites are numbered as they come in the structure. The real crystal's pattern can be another.", "It isn't an altermagnet, since a translation takes one spin's atoms to the other's, which makes the two spins' bands the same at every k-point. Of the orders that were searched, the best altermagnet lies 19 meV per V higher. That compares the best order of each sort on the structure and k-points of the search's rougher runs, and so leaves out what each gains by relaxing.", "The remaining notes are on the crystal's structure and ground state.", "The crystal's relaxation began in space group Imm2 with 13 atoms in the primitive cell, and didn't keep that symmetry.", "Another structure of this formula, one from the Materials Project in space group C2/m, lies 16 meV per atom below the crystal."]}}